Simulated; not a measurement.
{"formula": "Pt4Cu7Au", "space_group": "P-3m1", "property": "orbital make-up of the electronic states", "method": {"name": "r²SCAN, with Löwdin's projections of the states", "program": "our DFT code", "known_error": "In our tests on 61 crystals, our DFT code and VASP agreed within 0.05 eV on a centre and 1 point on a share nine times in ten, but another choice of orbitals often changes a share by 10 to 60% of itself, and typically moves a centre by 0.1 eV, or by 0.3 for an early metal's d and 0.7 for a metal's p."}, "notes": ["Our DFT code projects the states on free atoms' orbitals, made orthogonal by Löwdin's method, and our own script averages over energy, so counts and shares are approximate.", "A shell's centre is the mean energy of the middle 80% of its filled states, over all its element's atoms, and its marks are the means around their 10% and 90% points. Its count includes its share of the bonds, so a formally empty shell has one too.", "Energies are from the Fermi level, and states are counted down to −12 eV. A shell may have gaps between its marks, so its centre is a mean and needn't be a level. Weight in a distant band can pull a mark far out, and the centre too.", "Densities of states are of both spins, and are converged to about 5%, except beside narrow peaks and in dips. Those at the Fermi level are averaged over about 0.1 eV, so beside a steep edge they take in its tail.", "The rest of the states lies in shells that aren't named, such as most elements' outer s, or in no orbital, as between the atoms. Most metals' empty p shells aren't projected on, so their neighbours' counts and shares take in part of that weight.", "These states are calculated without spin–orbit coupling, which would split Au 5d and Pt 5d."], "values": {"filled_shells": {"Pt 5d": {"electrons_per_atom": 9.1, "centre_eV": -3.57, "lower_mark_eV": -6.1, "upper_mark_eV": -1.0}, "Cu 3d": {"electrons_per_atom": 9.8, "centre_eV": -2.57, "lower_mark_eV": -4.2, "upper_mark_eV": -1.4}, "Au 5d": {"electrons_per_atom": 9.7, "centre_eV": -5.03, "lower_mark_eV": -7.1, "upper_mark_eV": -2.3}}, "states_at_the_fermi_level_per_eV_per_atom": 0.35, "mean_states_per_eV_per_atom_in_ranges_from_the_fermi_level": {"−1.5 to 0 eV": 0.99, "−0.3 to 0 eV": 0.36, "0 to 0.3 eV": 0.36, "0 to 1.5 eV": 0.32}, "shares_at_the_fermi_level_percent": {"Pt 5d": 48, "Cu 3d": 17, "Au 5d": 2, "the rest": 33}, "states_at_the_fermi_level_per_eV_per_atom_of_its_element": {"Pt 5d": 0.51, "Cu 3d": 0.1, "Au 5d": 0.096}}, "structure": {"cell": {"a": 2.716, "c": 25.384}, "sites": [["Pt", "2d", "1/3", "2/3", 0.0838], ["Pt", "2d", "1/3", "2/3", 0.3286], ["Cu", "1a", 0, 0, 0], ["Cu", "2c", 0, 0, 0.2442], ["Cu", "2d", "1/3", "2/3", 0.5877], ["Cu", "2d", "1/3", "2/3", 0.8319], ["Au", "1b", 0, 0, 0.5]], "relaxed_in": "r²SCAN", "starting_structure": "a calculated one from the Alexandria database"}, "ground_state": {"method": "r²SCAN", "program": "our DFT code", "energy_above_hull_meV_per_atom": 54, "magnetic_order": "none"}, "notes_on_the_results": {"notes": ["Within 1.5 eV of the Fermi level the density of states, per eV and atom and averaged over about 0.1 eV, is highest (2.19) at the lower end of that range. Within 1.5 eV of the Fermi level it is lowest (0.28) at the upper end of that range."]}, "run_times": {"this_property": ["Our DFT code, r²SCAN single point with density of states (12 atoms, 675 k-points, 2,352-point k-mesh for the density of states): 34 s on 16 vCPUs (Intel Xeon)."]}}